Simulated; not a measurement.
{"material": "Cu(001) on Sn-ended CaSnO₃(010) (orthorhombic perovskite structure)", "family": "metal films on oxides and halides", "design": {"metal": "Cu(001)", "substrate": "CaSnO3(010):Sn"}, "interface": "Cu(001) on Sn-ended CaSnO₃(010) (orthorhombic perovskite structure)", "metal_structure": "fcc", "model": "A clean film on a clean face, at 0 K. It is strained to a common cell with at least six of its atoms to a layer, and never to a smaller one or a multiple of that, even where the two lattices match, so it usually meets the face at many different sites. The work of adhesion is the work to part them, or twice the metal's surface energy if that is less. The contact angle follows from it by the Young–Dupré equation.", "method": "r²SCAN+rVV10 with PAW at 450 eV, in the DFT code. The learned potential PET-MAD searched for the face's reconstruction and the film's placing, and DFT relaxed the lowest that it found, with the ceramic's lower half held and the film's outer layers rigid. There is no dipole correction. Each material's crystal and surface energy, and an insulator's band edges, were calculated once beforehand, and aren't among this design's timed runs.", "check_against_measurements": {"summary": "The work of adhesion was compared with published wetting, mostly read at second hand (Harding 1970, Ogino 1973, Li 1992, Gladkikh 2015, and others). Nearly all is of liquid drops, whose works were divided by 0.78, the median ratio of the liquids' measured tensions to the calculated surface energies. On 46 pairs, changes were 0.73 J/m² off, against 0.84 for predicting none, but changes of substrate alone were no better than predicting none, and Fe, Co and Ni on silica came out about 1 J/m² too low. So the least change is supported only for a change of metal. A single contact angle, fitted to all pairs, does better, at 0.60. Pairs that reacted in the laboratory were left out, though some are allowed here, such as Ti on MgO. The angle was not scored, and the height and the barrier are unchecked. Three pairs that were found later, on Y₂O₃ and BaTiO₃, were missed by 0.4 to 0.6 J/m², and leave those figures nearly as they are. Only 16 of the listed crystals were compared, so the rest are unchecked, as are films of Sb, Bi and compounds.", "properties": {"work of adhesion": {"bar": "missed, with an error in a change of 0.73 J/m² where at most 0.45 was allowed, and 73% of signs right where 80% were needed", "least_change_taken_as_resolved": "0.8 J/m²"}}, "failed": {"a work of adhesion's change between two substrates": "an error in a change of 0.68 J/m², against a bar of 0.45 and 0.60 for predicting no change"}}, "known_limit": "The work to part is the strained film's, while the metal's surface energy is the unstrained one. The contact angle, the cap on the work of adhesion and any interface energy therefore mix the two, and may be biased where the strain changes the film's area by over 5%, as it does in this cell. The size of that bias wasn't calculated.", "warnings": ["This face's ending names its highest atoms, or an ionic crystal's highest cation, which needn't make up its whole outer plane."], "work_of_adhesion_J_per_m2": 1.71, "work_to_part_J_per_m2": 1.71, "work_to_part_before_sides_relax_J_per_m2": 2.15, "work_to_part_by_PET_MAD_J_per_m2": 1.32, "given_back_as_sides_relax_J_per_m2": {"film": 0.06, "ceramic": 0.37}, "contact_angle_degrees": 99, "metal_surface_energy_J_per_m2": 2.02, "ceramic_surface_energy_mean_of_both_faces_J_per_m2": 1.57, "first_layer_above_highest_ceramic_atom_angstrom": 1.68, "first_layer_to_nearest_ceramic_atom": {"Cu–Ca": {"least_angstrom": 4.25, "mean_angstrom": 4.61, "film_atoms": 9, "film_atoms_near_the_least": 5, "near_means_within_angstrom": 0.35}, "Cu–O": {"least_angstrom": 1.97, "mean_angstrom": 2.45, "film_atoms": 9, "film_atoms_near_the_least": 5, "near_means_within_angstrom": 0.35}, "Cu–Sn": {"least_angstrom": 2.56, "mean_angstrom": 2.81, "film_atoms": 9, "film_atoms_near_the_least": 6, "near_means_within_angstrom": 0.35}}, "in_the_top_angstrom_of_a_cell_of_the_bare_face": "4 O and 2 Sn", "area_angstrom2": 62.3, "film_principal_strains": [0.0616, 0.0293], "angle_as_laid_between_film_shortest_in_plane_bond_and_face_shortest_repeat_degrees": 45.9, "k_mesh": [3, 3, 1], "electron_barrier_with_HSE06_edges_eV": 1.3, "ceramic_HSE06_gap_on_its_mesh_eV": 4.28, "barrier_range_over_the_middle_atoms_eV": 0.15, "barrier_definition": "The bulk's HSE06 conduction edge, lined up on the electrostatic potential at the slab's middle atoms, less the slab's r²SCAN+rVV10 Fermi level. The range is the span of those atoms' line-ups. That span is between single sites of a thin, relaxed slab, and isn't the mean's error. In 173 test designs the innermost atoms alone moved the mean by at most about 0.25 eV.", "bulk_HSE06_and_r2SCAN_edges_seconds_on_16_CPUs": 194, "crystals": ["CaSnO₃ is indexed in Pnma, with a = 5.670 Å, b = 7.870 Å, c = 5.498 Å, as DFT relaxed it. It started from the Crystallography Open Database's entry 9015404, which PET-MAD relaxed first."], "structure_relaxed_by_PET_MAD": {"cell_angstrom": [[5.498, 5.67, 0.0], [-5.498, 5.67, 0.0], [0.0, 0.0, 32.322]], "elements": ["Ca", "Ca", "Ca", "Ca", "O", "O", "O", "O", "O", "O", "O", "O", "Sn", "Sn", "Sn", "Sn", "O", "O", "O", "O", "Ca", "Ca", "Ca", "Ca", "O", "O", "O", "O", "O", "O", "O", "O", "Sn", "Sn", "Sn", "Sn", "O", "O", "O", "O", "Ca", "Ca", "Ca", "Ca", "O", "O", "O", "O", "O", "O", "O", "O", "Sn", "Sn", "Sn", "Sn", "O", "O", "O", "O", "Ca", "Ca", "Ca", "Ca", "O", "O", "O", "O", "O", "O", "O", "O", "Sn", "Sn", "Sn", "Sn", "O", "O", "O", "O", "Cu", "Cu", "Cu", "Cu", "Cu", "Cu", "Cu", "Cu", "Cu", "Cu", "Cu", "Cu", "Cu", "Cu", "Cu", "Cu", "Cu", "Cu", "Cu", "Cu", "Cu", "Cu", "Cu", "Cu", "Cu", "Cu", "Cu", "Cu", "Cu", "Cu", "Cu", "Cu", "Cu", "Cu", "Cu", "Cu"], "positions_angstrom": [[-2.626, 6.03, 5.681], [2.871, 6.03, 5.681], [-0.128, 3.195, 5.681], [-0.128, 8.865, 5.681], [-2.274, 8.276, 5.5], [-2.274, 2.606, 5.5], [5.018, 5.441, 5.5], [-0.48, 5.441, 5.5], [1.713, 4.588, 7.066], [-3.784, 4.588, 7.066], [1.03, 1.754, 7.066], [1.03, 7.424, 7.066], [2.73, 2.85, 7.451], [2.73, 8.521, 7.451], [0.014, 0.015, 7.451], [0.014, 5.686, 7.451], [-1.702, 6.779, 7.883], [3.796, 6.779, 7.883], [-1.052, 9.614, 7.883], [-1.052, 3.944, 7.883], [2.822, 5.36, 9.44], [-2.675, 5.36, 9.44], [-0.076, 8.195, 9.439], [-0.076, 2.525, 9.439], [2.181, 3.057, 9.436], [2.181, 8.728, 9.436], [-4.932, 5.892, 9.436], [0.565, 5.892, 9.436], [-1.081, 9.64, 10.986], [-1.081, 3.97, 10.986], [-1.669, 6.805, 10.986], [3.829, 6.805, 10.986], [-5.497, 5.67, 11.4], [0.001, 5.67, 11.4], [2.747, 2.834, 11.4], [2.747, 8.505, 11.4], [1.084, 1.697, 11.836], [1.084, 7.367, 11.836], [1.665, 4.532, 11.836], [-3.832, 4.532, 11.836], [-2.82, 5.968, 13.362], [2.679, 5.974, 13.368], [0.066, 3.132, 13.359], [0.073, 8.809, 13.37], [-2.187, 8.293, 13.383], [-2.193, 2.63, 13.393], [4.937, 5.462, 13.387], [-0.559, 5.456, 13.392], [1.675, 4.555, 14.963], [-3.818, 4.556, 14.96], [1.073, 1.712, 14.944], [1.07, 7.392, 14.975], [2.741, 2.838, 15.347], [-2.753, 2.846, 15.37], [0.0, 0.009, 15.36], [0.006, 5.673, 15.364], [-1.645, 6.83, 15.787], [3.838, 6.831, 15.793], [-1.1, 9.662, 15.769], [-1.098, 3.997, 15.823], [2.826, 5.353, 17.293], [-2.657, 5.396, 17.285], [-0.102, 8.212, 17.273], [-0.086, 2.537, 17.338], [2.163, 3.02, 17.345], [2.129, 8.765, 17.385], [-4.911, 5.872, 17.361], [0.592, 5.892, 17.383], [-1.161, 9.694, 18.747], [-1.183, 4.07, 18.827], [-1.575, 6.869, 18.804], [3.867, 6.891, 18.743], [-5.576, 5.651, 19.296], [0.02, 5.648, 19.334], [2.759, 2.779, 19.296], [2.754, 8.503, 19.312], [1.005, 1.72, 19.726], [1.104, 7.393, 19.935], [1.727, 4.535, 19.792], [-3.923, 4.544, 19.981], [0.308, 13.26, 21.57], [2.303, 11.319, 21.521], [-1.463, 15.107, 21.687], [-1.441, 11.354, 21.703], [0.308, 9.441, 21.549], [-3.333, 13.155, 21.685], [2.199, 15.238, 21.654], [3.986, 13.249, 21.701], [0.25, 17.003, 21.897], [0.358, 15.066, 23.36], [2.148, 13.238, 23.289], [3.912, 11.347, 23.368], [-1.48, 13.237, 23.305], [0.397, 11.346, 23.293], [2.159, 9.442, 23.32], [-3.303, 11.35, 23.394], [-1.473, 9.458, 23.307], [0.336, 7.617, 23.376], [0.339, 13.236, 25.042], [2.171, 11.346, 25.042], [-1.494, 15.127, 25.042], [-1.494, 11.346, 25.042], [0.339, 9.456, 25.042], [-3.326, 13.236, 25.042], [2.171, 15.127, 25.042], [4.004, 13.236, 25.042], [0.339, 17.017, 25.042], [0.339, 15.127, 26.822], [2.171, 13.237, 26.822], [4.004, 11.346, 26.822], [-1.494, 13.237, 26.822], [0.339, 11.346, 26.822], [2.171, 9.456, 26.822], [-3.326, 11.346, 26.822], [-1.494, 9.456, 26.822], [0.339, 7.566, 26.822]]}, "structure_relaxed_by_DFT": {"cell_angstrom": [[5.498, 5.67, 0.0], [-5.498, 5.67, 0.0], [0.0, 0.0, 32.322]], "elements": ["Ca", "Ca", "Ca", "Ca", "O", "O", "O", "O", "O", "O", "O", "O", "Sn", "Sn", "Sn", "Sn", "O", "O", "O", "O", "Ca", "Ca", "Ca", "Ca", "O", "O", "O", "O", "O", "O", "O", "O", "Sn", "Sn", "Sn", "Sn", "O", "O", "O", "O", "Ca", "Ca", "Ca", "Ca", "O", "O", "O", "O", "O", "O", "O", "O", "Sn", "Sn", "Sn", "Sn", "O", "O", "O", "O", "Ca", "Ca", "Ca", "Ca", "O", "O", "O", "O", "O", "O", "O", "O", "Sn", "Sn", "Sn", "Sn", "O", "O", "O", "O", "Cu", "Cu", "Cu", "Cu", "Cu", "Cu", "Cu", "Cu", "Cu", "Cu", "Cu", "Cu", "Cu", "Cu", "Cu", "Cu", "Cu", "Cu", "Cu", "Cu", "Cu", "Cu", "Cu", "Cu", "Cu", "Cu", "Cu", "Cu", "Cu", "Cu", "Cu", "Cu", "Cu", "Cu", "Cu", "Cu"], "positions_angstrom": [[-2.626, 6.03, 5.681], [2.871, 6.03, 5.681], [-0.128, 3.195, 5.681], [-0.128, 8.865, 5.681], [-2.274, 8.276, 5.5], [-2.274, 2.606, 5.5], [5.018, 5.441, 5.5], [-0.48, 5.441, 5.5], [1.713, 4.588, 7.066], [-3.784, 4.588, 7.066], [1.03, 1.754, 7.066], [1.03, 7.424, 7.066], [2.73, 2.85, 7.451], [2.73, 8.521, 7.451], [0.014, 0.015, 7.451], [0.014, 5.686, 7.451], [-1.702, 6.779, 7.883], [3.796, 6.779, 7.883], [-1.052, 9.614, 7.883], [-1.052, 3.944, 7.883], [2.822, 5.36, 9.44], [-2.675, 5.36, 9.44], [-0.076, 8.195, 9.439], [-0.076, 2.525, 9.439], [2.181, 3.057, 9.436], [2.181, 8.728, 9.436], [-4.932, 5.892, 9.436], [0.565, 5.892, 9.436], [-1.081, 9.64, 10.986], [-1.081, 3.97, 10.986], [-1.669, 6.805, 10.986], [3.829, 6.805, 10.986], [-5.497, 5.67, 11.4], [0.001, 5.67, 11.4], [2.747, 2.834, 11.4], [2.747, 8.505, 11.4], [1.084, 1.697, 11.836], [1.084, 7.367, 11.836], [1.665, 4.532, 11.836], [-3.832, 4.532, 11.836], [-2.817, 5.97, 13.365], [2.679, 5.978, 13.37], [0.066, 3.136, 13.364], [0.074, 8.812, 13.373], [-2.183, 8.284, 13.37], [-2.192, 2.622, 13.382], [4.935, 5.455, 13.374], [-0.558, 5.451, 13.379], [1.673, 4.539, 14.93], [-3.821, 4.54, 14.933], [1.079, 1.697, 14.916], [1.076, 7.379, 14.949], [2.743, 2.829, 15.333], [-2.752, 2.836, 15.36], [0.002, 0.0, 15.346], [0.01, 5.664, 15.351], [-1.653, 6.807, 15.748], [3.828, 6.807, 15.761], [-1.086, 9.639, 15.735], [-1.085, 3.973, 15.779], [2.827, 5.338, 17.295], [-2.657, 5.384, 17.27], [-0.09, 8.196, 17.265], [-0.08, 2.527, 17.324], [2.164, 3.014, 17.309], [2.136, 8.76, 17.355], [-4.908, 5.869, 17.326], [0.599, 5.886, 17.345], [-1.15, 9.684, 18.695], [-1.171, 4.067, 18.75], [-1.574, 6.859, 18.734], [3.869, 6.887, 18.697], [-5.578, 5.647, 19.261], [0.012, 5.638, 19.304], [2.773, 2.768, 19.259], [2.771, 8.502, 19.289], [1.001, 1.73, 19.674], [1.095, 7.398, 19.87], [1.751, 4.542, 19.714], [-3.906, 4.561, 19.921], [0.304, 13.258, 21.511], [2.257, 11.32, 21.485], [-1.462, 15.126, 21.617], [-1.449, 11.362, 21.626], [0.307, 9.454, 21.494], [-3.34, 13.174, 21.638], [2.188, 15.253, 21.588], [3.984, 13.248, 21.615], [0.271, 17.02, 21.849], [0.353, 15.071, 23.283], [2.145, 13.245, 23.204], [3.915, 11.359, 23.287], [-1.484, 13.248, 23.234], [0.385, 11.351, 23.218], [2.15, 9.458, 23.239], [-3.302, 11.356, 23.321], [-1.478, 9.463, 23.229], [0.328, 7.633, 23.296], [0.334, 13.244, 24.936], [2.167, 11.353, 24.936], [-1.498, 15.134, 24.936], [-1.498, 11.353, 24.936], [0.334, 9.463, 24.936], [-3.331, 13.244, 24.936], [2.167, 15.134, 24.936], [3.999, 13.244, 24.936], [0.334, 17.024, 24.936], [0.334, 15.134, 26.717], [2.167, 13.244, 26.717], [3.999, 11.354, 26.717], [-1.498, 13.244, 26.717], [0.334, 11.354, 26.717], [2.167, 9.463, 26.717], [-3.331, 11.354, 26.717], [-1.498, 9.463, 26.717], [0.334, 7.573, 26.717]]}, "notes_on_the_results": {"warnings": ["The ceramic's top, from which the height is taken, is at its highest O, and 0.25 Å above the bare face's. Of the atoms in its outer 1 Å, 2 of 8 O have risen by 0.20 to 0.25 Å and 4 of 8 O have sunk by 0.17 to 0.23 Å. The rest have kept their heights within 0.1 Å."]}, "run_times": ["search of a film's placings with PET-MAD (116 atoms): 104 s on 16 vCPUs (AMD EPYC).", "r²SCAN+rVV10 relaxation of a slab, 5 runs (36 to 116 atoms): 66 to 478 s each on 16 vCPUs (AMD EPYC, Intel Xeon).", "r²SCAN+rVV10 levels of a slab (116 atoms): 221 s on 16 vCPUs (Intel Xeon)."]}